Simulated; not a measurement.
{"formula": "Sr2SnO4", "space_group": "Cmce", "property": "pair of antisites", "of": {"defect": "Sn and Sr on each other's sites", "charge": 0}, "method": {"name": "r²SCAN supercell, relaxed in a fixed cell", "program": "dft", "known_error": "It wasn't checked against measurement; in seven tests a larger cell changed it by up to 0.34 eV, and may change it by more where the two atoms aren't neighbours or leave their sites."}, "notes": ["Two nearby atoms of unlike elements, from among Sn and Sr, were exchanged in a supercell of 84 atoms that repeats every 11.6 Å, and all atoms were relaxed in the fixed cell.", "Only the neutral defect was calculated, though in a crystal with a gap a charged one may cost less.", "The values leave out spin–orbit coupling.", "The remaining notes are on the crystal's structure and ground state.", "The gap in r²SCAN is typically 20 to 30% too narrow, by our tests."], "values": {"energy_to_exchange_two_nearby_atoms_eV": 4.04}, "structure": {"cell": {"a": 5.718, "b": 12.535, "c": 5.807}, "sites": [["Sr", "8f", 0, 0.1469, 0.4873], ["Sn", "4a", 0, 0, 0], ["O", "8e", 0.25, 0.4833, 0.25], ["O", "8f", 0, 0.1628, 0.0468]], "relaxed_in": "r²SCAN", "starting_structure": "a calculated one from the Materials Project"}, "ground_state": {"method": "r²SCAN", "program": "dft", "energy_above_hull_meV_per_atom": 0, "magnetic_order": "none"}, "notes_on_the_results": {"notes": ["The cheapest pair is Sn–Sr (3.40 Å), whose exchange takes 4.04 eV.", "The mean distance to the atoms that were nearest to each site goes from 2.05 to 2.36 Å with Sr on Sn's site and from 2.57 to 2.44 Å with Sn on Sr's site. The distances that shorten by 0.4 Å or more, to under 3.6 Å, are 1 O–Sr from 2.85 to 2.41 Å, 2 O–Sn from 2.87 to 2.08 Å, 2 O–Sn from 2.61 to 2.07 Å, 1 O–Sn from 4.53 to 3.56 Å, 4 O–O from 3.67 to 2.88 Å, 1 O–O from 4.97 to 3.21 Å and 3 more, which may include new bonds. Besides, 4 O move by 0.6 to 1.1 Å.", "The crystal's gap in r²SCAN is 3.67 eV, and the swap leaves 2.0 electrons in it, about 0.4 eV above the valence band. Further filled levels lie up to about 0.2 eV above the valence band.", "A learned potential (PET-OMat) gave DFT its first guesses, and found no other low minimum by pushing the atoms around this pair, leaving aside any in which it goes back. Also relaxed: Sn–Sr (3.50 Å) from a pushed guess, 0.29 eV higher; Sn–Sr (3.50 Å) from its first guess, 0.69 eV higher. A further pair was relaxed only with that potential, which puts Sn–Sr (3.38 Å) higher, though it can misrank them."]}, "run_times": {"this_property": ["The learned potential PET-OMat, relaxations of a supercell with an antisite pair (84 atoms, 3 defect positions): 3.6 min on 16 vCPUs (AMD EPYC).", "r²SCAN relaxation in a fixed cell, 4 runs (84 atoms, 8 k-points): from 2.6 min (5 steps) to 4.0 min (7 steps) on 16 vCPUs (AMD EPYC), summing to 13 min.", "r²SCAN single point, 8 runs (84 atoms): from 70 s (16 k-points) to 4.9 min (8 k-points, spin-polarised) on 16 vCPUs, summing to 22 min.", "r²SCAN single point, 2 runs (14 atoms): 6 s (48 k-points) and 8 s (96 k-points) on 4 vCPUs (AMD EPYC).", "Together these used 10 vCPU-hours.", "Its runs, timed or not, include those on the perfect crystal."]}}